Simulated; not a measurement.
{"formula": "TiVO3", "space_group": "R-3", "property": "magnetocrystalline anisotropy and orbital moments", "method": {"name": "r²SCAN with spin–orbit coupling, in the projected form, by second variation", "program": "dft", "known_error": "On insulators with first-row d³ or high-spin d⁵ ions in our tests, it missed the measured anisotropy by up to 0.35 meV per magnetic atom. On eight of those in the DFT code, second variation missed by up to 0.13 meV, which was half of that crystal's measured value, and gave the wrong sign for one with a tiny anisotropy. r²SCAN has no unique form for spins that can tilt. On 60 random magnets with small cells, in the DFT code but with older PAW data and coarser k-meshes, the spin–orbit part in its multicollinear form, which we trust less, differed from the projected form's by a median of 21%, and had the other sign for 6. In the projected form, second variation came within 10% of self-consistent runs for 56 of the 58 of those that had both."}, "notes": ["Spin–orbit coupling is added to the collinear state by second variation. In r²SCAN the spin moments within atomic spheres are V ±1.95 μB. This calculation leaves out the U, so its moments and gap differ from the ground state's. Without spin–orbit coupling, and on a rough k-mesh, the gap is about 0.8 eV.", "The anisotropy is for 0 K, and includes the dipolar energy. We haven't tested the orbital moments against measurements.", "The remaining notes are on the crystal's structure and ground state.", "In our tests on oxides, the gap in r²SCAN with a U missed measured ones by 0.5 eV on average, and was about as often too wide as too narrow.", "r²SCAN+U can choose the wrong magnetic order, or give one to a crystal that really has none."], "caution": "Some of these results are doubtful; see the notes after them.", "structure": {"cell": {"a": 5.081, "c": 14.08}, "sites": [["Ti", "6c", 0, 0, 0.1466], ["V", "6c", 0, 0, 0.3465], ["O", "18f", 0.0177, 0.3162, 0.7542]], "relaxed_in": "r²SCAN+U (U = 1.4 eV on Ti and 1 eV on V)", "starting_structure": "a calculated one from the Materials Project"}, "values": {"anisotropy_constant_MJ_per_m3": 0.027, "anisotropy_energy_meV_per_magnetic_atom": 0.0089, "easy_axis": "c", "direction_is_clear_of_the_known_error": false, "orbital_moments_μB": {"spins along c": {"V": -0.026}, "spins along a": {"V": -0.026}}}, "ground_state": {"method": "r²SCAN+U", "program": "dft", "energy_above_hull_meV_per_atom": 0, "magnetic_order": "antiferromagnetic"}, "notes_on_the_results": {"notes": ["In the calculated order, spins are opposed in all of the V–V pairs at 2.96 Å. The real crystal's pattern can be another.", "The easy axis comes out as c. Spins at right angles to it, along a, cost 0.0089 meV per magnetic atom more, so K = 0.0273 MJ/m³. K is less than semilocal functionals usually miss by in an insulator, so which direction is easier isn't settled.", "In meV per magnetic atom, the energy along a less that along c is made of −0.0132 from spin–orbit coupling in second variation and +0.0222 from the dipolar fields between the atoms (without a sample's shape). Half the change in each element's spin–orbit energy is Ti +0.0046, V −0.0171, O −0.0007. That splits what two elements cause together equally between them, and would add up to the first part if second order were exact.", "Orbital moments are means over a site's atoms, projected on orthogonalised (Löwdin) atomic orbitals, in second variation, and positive where parallel to the atom's spin.", "The dipolar part is summed over the spin density of the run without spin–orbit coupling. It leaves out each atom's field on itself, taking an atom to be all the points that lie nearest to it. With touching spheres as the atoms, it would be +0.0211 meV per magnetic atom, in place of +0.0222.", "In its projected form, r²SCAN sees the spin density only along the direction that is being tested, so a tilt of the spins away from that direction has no exchange field.", "The finest k-mesh has 648 points, with a smearing of 0.05 eV. The directions are compared by their free energies at that smearing. The PAW data and the cutoff, of 594 eV, are the defaults of the DFT code."]}, "run_times": {"this_property": ["r²SCAN single point, 2 runs (20 atoms, spin-polarised): 11 s (49 k-points) and 13 s (81 k-points) on 4 vCPUs (Intel Xeon).", "NumPy and SciPy, dipolar sum over the spin density: 11 s on 4 vCPUs (Intel Xeon).", "r²SCAN single point with force-theorem magnetic anisotropy, continued from the converged state, 2 runs (20 atoms, 81 k-points, spin-polarised): 56 s and 3.4 min (648-point k-mesh for the non-self-consistent bands) on 4 vCPUs (Intel Xeon).", "Together these used 20 vCPU-minutes."]}}